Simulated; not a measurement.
{"formula": "RbSb2Po4", "space_group": "P-1", "property": "relaxed structure and formation energy", "method": {"name": "r²SCAN+rVV10", "program": "our DFT code", "known_error": "On compounds with a large volume per atom in our tests, it missed measured formation enthalpies by 0.06 eV per atom and volumes by 1.7% on average."}, "notes": ["A learned potential took the relaxation's first steps, and DFT finished it. No distortion of lower symmetry was looked for, except any that an order of spins or orbitals brings, so the crystal may be unstable against one.", "The values with spin–orbit coupling rest on a further run, with no atom moved. All the others leave it out. In our tests on six compounds, our DFT code and VASP differed by 0.01 eV per atom on average in the coupling's effect on the formation energy.", "The hull is built from a list of measured and predicted phases of these elements, in the same method. Most of those were relaxed by a learned potential and then loosely by DFT, which in a few left the potential's cell as it was.", "Without spin–orbit coupling, which lowers free atoms of Tl, Pb, Bi and Po, the cohesive energy is too high.", "The density takes Po's mass number as 209.", "A label such as Sb1 counts that element's sites, in the structure's order.", "Our list of phases has no other structure of this formula, so none was compared.", "Nearly all the compounds of Po from which the hull is built are copies of like elements' compounds, so a missing competing phase is likelier than usual.", "Polonium has no stable isotope, so this crystal is radioactive.", "Its band edges weren't searched for again with spin–orbit coupling, so its gap with that may be too wide. Its two gaps alone don't show whether spin–orbit coupling has inverted the bands.", "Without spin–orbit coupling, the gap in r²SCAN+rVV10 of a compound of Pb, Bi or Po can be far wider than the real one, as it is in PbTe and Bi₂Te₃."], "caution": "Some of these results are doubtful; see the notes after them.", "values": {"formation_energy_eV_per_atom": -0.279, "energy_above_hull_meV_per_atom": 18, "cohesive_energy_eV_per_atom": 2.59, "band_gap_eV": 0.31, "gap_is_direct": false, "least_direct_gap_eV": 0.54, "density_g_per_cm3": 7.27, "volume_Å3_per_atom": 38.02, "magnetic_order": "none", "formation_energy_with_spin_orbit_eV_per_atom": -0.235, "band_gap_with_spin_orbit_eV": 0.25, "least_direct_gap_with_spin_orbit_eV": 0.3, "dimensions_of_bonding": 3, "is_polar": false, "nearest_neighbours_Å": {"Sb–Po": 2.92, "Rb–Po": 3.72}, "neighbours": {"Rb": "10 Po at 3.72 to 4.18 Å and 2 Rb at 4.63 and 4.66 Å", "Sb1": "5 Po at 2.92 to 3.36 Å", "Sb2": "4 Po (3 at 2.92 to 3.03 and 1 at 3.49 Å)", "Po1": "3 Sb (1 at 2.93, 1 at 3.11 and 1 at 3.36 Å), 2 Rb at 3.72 and 3.93 Å and 1 Po at 3.88 Å", "Po2": "4 Sb at 2.92 to 3.70 Å, 2 Po at 3.63 and 3.73 Å and 1 Rb at 3.77 Å", "Po3": "2 Sb at 2.92 and 3.06 Å (98° apart), 3 Po (1 at 3.73, 1 at 3.87 and 1 at 4.05 Å) and 3 Rb (1 at 3.80, 1 at 3.95 and 1 at 4.11 Å)", "Po4": "1 Sb at 3.03 Å, 4 Po (1 at 3.05 and 3 at 3.63 to 3.88 Å) and 4 Rb at 3.87 to 4.18 Å"}, "shortest_distances_of_other_pairs_Å": {"Sb–Sb": 3.61}, "lowest_mixture_of_other_formulas": [{"formula": "Sb8Po9", "space_group": "R-3m", "share_of_atoms": 0.607, "formation_energy_eV_per_atom": -0.033, "structure_is_by_analogy": true}, {"formula": "Rb2Po3", "space_group": "Pnma", "share_of_atoms": 0.357, "formation_energy_eV_per_atom": -0.775, "structure_is_by_analogy": true}, {"formula": "Po", "space_group": "P3_221", "share_of_atoms": 0.036, "formation_energy_eV_per_atom": -0.024, "lies_below_the_elements_reference": true, "structure_is_by_analogy": true}], "energy_above_that_mixture_meV_per_atom": 18}, "structure": {"cell": {"a": 7.032, "b": 7.656, "c": 10.478, "alpha": 79.26, "beta": 83.03, "gamma": 74.39}, "sites": [["Rb", "2i", 0.1681, 0.1928, 0.0564], ["Sb", "2i", 0.1523, 0.2013, 0.5275], ["Sb", "2i", 0.4591, 0.6063, 0.6516], ["Po", "2i", 0.0883, 0.4925, 0.7103], ["Po", "2i", 0.2341, 0.8636, 0.3738], ["Po", "2i", 0.3374, 0.9441, 0.7648], ["Po", "2i", 0.3815, 0.6213, 0.0971]], "relaxed_in": "r²SCAN+rVV10", "before_relaxation": {"source": "a guess, made by putting other elements into another crystal's structure, with its cell estimated from like compounds, by learned potentials and a fit to DFT's volumes", "space_group": "P-1", "cell": {"a": 7.154, "b": 7.653, "c": 10.552, "alpha": 79.71, "beta": 83.64, "gamma": 76.59}, "sites": [["Rb", "2i", 0.1755, 0.1882, 0.0608], ["Sb", "2i", 0.1506, 0.1987, 0.5419], ["Sb", "2i", 0.4563, 0.6029, 0.655], ["Po", "2i", 0.0931, 0.4877, 0.7168], ["Po", "2i", 0.2308, 0.8598, 0.3719], ["Po", "2i", 0.3217, 0.9362, 0.7693], ["Po", "2i", 0.385, 0.618, 0.0968]]}}, "notes_on_the_results": {"notes": ["With a gap as narrow as this crystal's, r²SCAN+rVV10 can put the wrong valley lowest, as it does in Ge.", "The formation energy is relative to bcc Rb, rhombohedral Sb and simple cubic Po.", "The relaxed crystal is itself among the listed phases, one built by analogy with a form of RbSb₂Se₄.", "No moments survive from a start with parallel spins.", "The band gap is indirect, from a point near k = (−0.01, 0.12, 0.36) to a point near k = (−0.18, 0.31, 0.12). At their nearest, the two edges' k-points lie 0.30 Å⁻¹ apart. The least direct gap lies at a point near k = (−0.18, 0.3, 0.13). Here k is in the reciprocal axes of the conventional cell."]}, "run_times": {"relaxation_and_ground_state": ["The learned potential PET-MAD, first guess at the structure, which DFT may not use (14 atoms): 10 s on 4 vCPUs (Intel Xeon).", "Our DFT code, r²SCAN+rVV10 single point, 2 runs (14 atoms): 32 s (32 k-points) and 71 s (18 k-points, spin-polarised) on 16 vCPUs (Intel Xeon).", "Our DFT code, r²SCAN+rVV10 relaxation, unconverged (14 atoms, 40 k-points, 31 steps): 14 min on 16 vCPUs (Intel Xeon).", "Our DFT code, r²SCAN+rVV10 relaxation, 2 runs (14 atoms): 63 s (40 k-points, 2 steps) and 1.7 min (90 k-points, 5 steps) on 16 vCPUs.", "Our DFT code, r²SCAN+rVV10 single point with band energies, 4 runs (14 atoms, 48 k-points): from 36 s (bands at 15 k-points) to 1.8 min (bands at 146 k-points) on 16 vCPUs (Intel Xeon), summing to 4.5 min.", "Our DFT code, r²SCAN+rVV10+SOC single point with band energies (14 atoms, 32 k-points, bands at 15 k-points): 5.8 min on 16 vCPUs (Intel Xeon).", "Together these used 7.6 vCPU-hours."]}}